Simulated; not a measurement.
{"formula": "ZrNiCu", "space_group": "Cmcm", "property": "optical response and colour of a metal", "method": {"name": "r²SCAN", "program": "dft", "known_error": "In our tests on 21 metals, its reflectance near 633 nm missed the measured one by 4 percentage points in the median, but by 19 to 28 in copper, TiN and AuAl₂, and in an earlier test by 38 in VN."}, "notes": ["The spectrum is that of independent particles, without local fields or spin–orbit coupling. The free electrons' damping isn't calculated, but taken as 0.1 eV. The transitions between bands are smeared by 0.1 eV, and their lifetimes, which would smooth peaks and dips, are left out.", "A reflectance is a flat surface's at normal incidence, and the colour is that of its mirror reflection in daylight. They and ε are means over polarisations. The film is free-standing and has that mean ε, and the sunlight is AM1.5G. The sphere is far smaller than the wavelength, and a value for a range is a mean over photon energy.", "r²SCAN puts the filled d bands of Cu too high, so any transitions from them begin too low, in a true metal by some tenths of an eV.", "The lowest plasmon is taken as the first energy at which ε₁ rises through zero with an ε₂ under 2, or under 5 if that zero is sharp. The strongest peak of energy loss can lie far higher. Over 8 eV ε₁ often grazes zero, so the plasmon can be many eV wide, and another zero could have counted. Its energy hasn't been tested against measurement."], "values": {"unscreened_plasma_energy_of_free_electrons_eV": 4.55, "least_unscreened_plasma_energy_over_polarisations_eV": 3.85, "polarisation_of_plasmon_and_onset": "along a", "lowest_plasmon_eV": 15.26, "interband_onset_eV": null, "reflectance_percent": {"450 nm": 54, "550 nm": 53, "633 nm": 53, "650 nm": 53}, "permittivity_at_633_nm": {"ε1": -0.57, "ε2": 19}, "interband_ε2": {"0.5 eV": 50, "0.75 eV": 43, "1 eV": 36, "1.25 eV": 34, "1.5 eV": 26, "2 eV": 19, "3 eV": 14, "5 eV": 9.8}, "plasmonic_quality_−ε1/ε2_at_633_nm": 0.03, "colour_CIELAB": {"L*": 78, "a*": 0, "b*": 0, "C*": 0}, "sunlight_absorbed_by_an_opaque_piece_percent": 40, "daylight_through_a_10_nm_film_percent": 23, "width_of_hyperbolic_range_eV": 0.0, "absorption_of_a_small_sphere_in_water_um2_per_um3": {"400 to 700 nm": 15, "700 to 1350 nm": 5.3}, "mean_interband_ε2_from_800_to_2500_nm": 37}, "structure": {"cell": {"a": 4.023, "b": 8.819, "c": 4.981}, "sites": [["Zr", "4c", 0, 0.2975, 0.25], ["Ni", "4c", 0, 0.5978, 0.25], ["Cu", "4a", 0, 0, 0]], "relaxed_in": "r²SCAN", "starting_structure": "a guess, made by putting other elements into another crystal's structure, and relaxing or resizing it with learned potentials"}, "ground_state": {"method": "r²SCAN", "program": "dft", "energy_above_hull_meV_per_atom": 0, "magnetic_order": "none"}, "notes_on_the_results": {"notes": ["The free electrons' plasma energy is 4.55 eV (5.2 along a, 3.9 along b and 4.5 along c). The plasmon is given for light polarised along a, where the crystal conducts best. That polarisation's ε₁ first rises through zero at 1.89 eV, but with an ε₂ of 16 that is too damped to count as a plasmon. The lowest zero that is sharp, or has little loss, is the plasmon at 15.26 eV.", "For light polarised along a, the ε₂ of the transitions between bands is already over 1 at 0.3 eV, the lowest energy that is looked at, so no onset is given. A clear window, in which it stays under 1 just above the plasmon, is looked for only where the plasmon lies under 5 eV.", "At 633 nm, by axis, ε is 0.56 + 15i along a, 1.9 + 19i along b and −4.2 + 22i along c. Depending on the polarisation, it reflects 49% along a, 51% along b and 59% along c, a contrast of 10 points.", "The absorption of a small sphere of it in water has no strong, clear peak between 0.5 and 5 eV, but rises to 56 μm² per μm³ by 5 eV. The sphere's plasmon needs ε₁ near −3.5 and a small ε₂.", "From 1.84 eV to 2.80 eV, ε₁ is negative for one polarisation and positive for another, and that is the widest of several such stretches. But to count as hyperbolic it has to be larger in size than ε₂ in both, and no such range is 0.05 eV wide. Within that stretch it comes nearest at 2.48 eV, where ε is 2.3 + 15i along a, 0.45 + 18i along b and −6.0 + 20i along c."]}, "run_times": {"this_property": ["r²SCAN single point with independent-particle optics (6 atoms, 672 k-points, 336-point k-mesh for the optics, 98 bands, k·p interpolation between the k-points): 73 s on 4 vCPUs (AMD EPYC)."]}}